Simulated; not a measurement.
{"formula": "V5MnFe6", "space_group": "Cmmm", "property": "relaxed structure and formation energy", "method": {"name": "r²SCAN", "program": "dft", "known_error": "On magnetic metals in our tests, it missed measured formation enthalpies by 0.08 eV per atom and volumes by 2% on average. Its competing phases and elements may have used any of our builds. Put on one zero, their energies agreed within 0.13 meV per atom in nine of ten, but about one magnetic run in fifty ended in another state."}, "notes": ["A learned potential took the relaxation's first steps, and DFT finished it. No distortion of lower symmetry was looked for, except any that an order of spins or orbitals brings, so the crystal may be unstable against one.", "The hull is built from a list of measured and predicted phases of these elements, in the same method. Most of those were relaxed by a learned potential and then loosely by DFT, which in a few left the potential's cell as it was.", "In our tests the cohesive energies of 22 transition metals missed by 0.4 eV per atom on average, and a compound carries its elements' errors in proportion.", "The states at the Fermi level are averaged over about 0.1 eV.", "A label such as V1 counts that element's sites, in the structure's order.", "The formation energy is relative to bcc V, antiferromagnetic δ-Mn (lower in r²SCAN than its usual form) and ferromagnetic bcc Fe.", "Our list of phases has no other structure of this formula, so none was compared.", "r²SCAN puts the magnetic metals Cr, Fe and Co too low in energy beside many of their compounds, so one that has been made can seem unstable, most of all where that element is among its competing phases. In our tests, the formation energies of CoSb, Co₂P, Zr₂Co, HfCo₂, FeGe, FeSi and Cr₃Si lay about 0.1 to 0.2 eV per atom above measured ones, but those of Pt's alloys with Cr or Fe (CrPt₃, FePt, FePt₃ and Fe₃Pt) lay about as far below.", "r²SCAN can give a metal moments that are too large, or that the real one lacks, and can choose the wrong order.", "r²SCAN's large moments on V made several metals' volumes over 5% too large in our tests."], "values": {"formation_energy_eV_per_atom": -0.068, "energy_above_hull_meV_per_atom": 69, "cohesive_energy_eV_per_atom": 4.62, "band_gap_eV": 0.0, "states_at_fermi_level_per_eV_per_atom": 0.7, "unenhanced_sommerfeld_coefficient_mJ_per_K2_per_mol_of_atoms": 1.64, "density_g_per_cm3": 7.11, "volume_Å3_per_atom": 12.54, "magnetic_order": "ferrimagnetic", "kind_of_order_is_decided_in_this_method": true, "net_moment_μB_per_formula_unit": 8.28, "dimensions_of_bonding": 3, "is_polar": false, "nearest_neighbours_Å": {"V–Fe": 2.49, "Mn–Fe": 2.56}, "neighbours": {"V1": "8 Fe (4 at 2.51 and 4 at 2.55 Å), 2 Mn at 2.93 Å and 4 V at 2.93 Å", "V2": "8 Fe (2 at 2.49, 2 at 2.52 and 4 at 2.53 Å) and 6 V (2 at 2.92 and 4 at 2.93 Å)", "V3": "8 Fe (2 at 2.51, 4 at 2.55 and 2 at 2.56 Å), 2 Mn at 2.89 Å and 4 V (2 at 2.93 and 2 at 3.00 Å)", "Mn": "8 Fe (4 at 2.56 and 4 at 2.57 Å) and 6 V (4 at 2.89 and 2 at 2.93 Å)", "Fe1": "6 V (4 at 2.51 and 2 at 2.52 Å), 2 Mn at 2.56 Å and 6 Fe (1 at 2.85, 4 at 2.95 and 1 at 3.01 Å)", "Fe2": "7 V at 2.49 to 2.56 Å, 1 Mn at 2.57 Å and 6 Fe at 2.88 to 2.96 Å"}, "lowest_mixture_of_other_formulas": [{"formula": "VFe2", "space_group": "I4/mmm", "share_of_atoms": 0.7, "formation_energy_eV_per_atom": -0.127, "structure_is_by_analogy": true}, {"formula": "VMn", "space_group": "Pm-3m", "share_of_atoms": 0.167, "formation_energy_eV_per_atom": -0.224, "structure_is_from": "the Materials Project"}, {"formula": "V3Fe", "space_group": "P4/mmm", "share_of_atoms": 0.133, "formation_energy_eV_per_atom": -0.085, "structure_is_by_analogy": true}], "energy_above_that_mixture_meV_per_atom": 69}, "structure": {"cell": {"a": 4.142, "b": 12.401, "c": 5.86}, "sites": [["V", "2a", 0, 0, 0], ["V", "4i", 0, 0.3328, 0], ["V", "4j", 0, 0.3378, 0.5], ["Mn", "2d", 0, 0, 0.5], ["Fe", "4l", 0, 0.5, 0.243], ["Fe", "8n", 0, 0.1693, 0.2476]], "relaxed_in": "r²SCAN", "before_relaxation": {"source": "a calculated one from the Alexandria database", "space_group": "Cmmm", "cell": {"a": 4.066, "b": 12.142, "c": 5.752}, "sites": [["V", "2a", 0, 0, 0], ["V", "4i", 0, 0.3338, 0], ["V", "4j", 0, 0.338, 0.5], ["Mn", "2d", 0, 0, 0.5], ["Fe", "4l", 0, 0.5, 0.2442], ["Fe", "8n", 0, 0.1699, 0.2481]]}}, "run_times": {"relaxation_and_ground_state": ["The learned potential PET-OMat, first guess at the structure, which DFT may not use (12 atoms): 8 s on 4 vCPUs (AMD EPYC).", "r²SCAN single point, 2 runs (12 atoms, spin-polarised): 46 s (72 k-points) and 81 s (192 k-points, light settings) on 4 vCPUs (AMD EPYC).", "r²SCAN single point (12 atoms, 192 k-points, spin-polarised, light settings): 3.5 min on 16 vCPUs (AMD EPYC).", "r²SCAN relaxation, 3 runs (12 atoms, spin-polarised): from 20 s to 42 s (both of those: 270 k-points, 6 steps) on 16 vCPUs (AMD EPYC), summing to 92 s.", "r²SCAN single point, 47 runs (12 atoms, 192 k-points, spin-polarised, light settings): 20 s to 1.7 min each on 4 vCPUs, summing to 33 min.", "r²SCAN single point, 29 runs (spin-polarised): from 10 s to 61 s (both of those: 12 atoms, 192 k-points, light settings) on 16 vCPUs (AMD EPYC), summing to 8.9 min.", "r²SCAN single point with band energies (12 atoms, 576 k-points, bands at 244 k-points, spin-polarised): 31 s on 16 vCPUs (AMD EPYC).", "Together these used 6.2 vCPU-hours."]}}